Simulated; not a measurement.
{"material": "amorphous Bi₅₀La₅₀ oxide", "nominal_atomic_percent": {"Bi": 20.0, "La": 20.0, "O": 60.0}, "how_its_cells_were_made": "The learned potential PET-MAD-S 1.6 cooled 6 melts of about 100 atoms (starting temperature 3900 to 4300 K) at 87 to 96 K/ps, with its pressure corrected to DFT's, to 45% of their starting temperature, and then to 300 K in a few ps. VASP, in r²SCAN+rVV10 without spin, then relaxed each glass's atoms and volume at 0 K. Springs kept the hot anions from pairing. So fast a quench leaves more disorder than a real glass has, and the composition may really crystallise or unmix.", "cell": "Number 6 of 6. One cell's values scatter about the glass's.", "atoms_in_the_cell": {"Bi": 20, "La": 20, "O": 60}, "structure": {"method": "A learned potential's quench, last relaxed in r²SCAN+rVV10 by our DFT code.", "cubic_cell_side_angstrom": 12.112, "positions_angstrom": {"Bi": [[1.38, 7.73, 10.45], [7.61, 9.65, 2.01], [12.01, 0.13, 5.69], [10.44, 5.86, 10.55], [6.66, 3.17, 6.46], [10.66, 0.13, 2.18], [5.23, 7.17, 7.23], [11.62, 9.15, 3.95], [9.88, 6.17, 4.38], [2.76, 7.34, 4.58], [0.99, 6.32, 1.59], [8.43, 3.12, 1.78], [5.36, 10.69, 5.47], [4.38, 4.22, 0.9], [6.96, 0.12, 11.64], [1.81, 4.05, 9.82], [4.84, 6.47, 10.39], [8.48, 0.58, 4.94], [10.87, 8.97, 8.21], [3.01, 1.2, 11.89]], "La": [[4.76, 1.03, 8.62], [2.29, 11.34, 2.71], [7.48, 8.95, 9.79], [6.21, 5.59, 3.66], [4.44, 8.37, 1.46], [2.26, 9.96, 6.94], [10.71, 2.23, 11.42], [8.54, 6.07, 7.52], [0.98, 3.04, 2.76], [0.39, 6.21, 6.96], [8.5, 9.23, 5.66], [0.55, 11.81, 9.9], [4.53, 2.03, 3.88], [7.73, 6.4, 0.58], [3.96, 10.12, 10.44], [10.37, 9.64, 12.08], [10.78, 3.1, 7.82], [3.11, 3.77, 6.57], [8.69, 0.23, 8.65], [7.17, 3.46, 10.21]], "O": [[10.52, 2.51, 1.83], [7.11, 2.19, 4.63], [4.08, 8.52, 5.8], [4.9, 2.04, 6.39], [0.99, 1.65, 11.3], [4.19, 11.23, 7.17], [3.58, 3.15, 8.84], [8.44, 1.49, 10.82], [2.6, 5.95, 6.28], [0.22, 5.42, 3.31], [9.63, 8.32, 3.52], [4.26, 11.86, 4.1], [6.1, 7.76, 11.47], [8.82, 4.1, 12.06], [10.58, 10.75, 5.04], [2.92, 12.11, 9.76], [2.92, 1.64, 2.03], [1.29, 10.92, 4.91], [11.68, 10.24, 2.11], [0.3, 0.75, 3.07], [1.73, 4.48, 0.98], [5.79, 10.24, 1.15], [1.99, 9.34, 9.21], [6.47, 5.85, 8.95], [10.3, 7.62, 6.11], [0.39, 11.38, 7.55], [6.97, 1.94, 8.32], [5.61, 1.72, 10.96], [3.31, 8.08, 11.55], [11.57, 4.08, 10.18], [6.05, 4.92, 11.84], [6.72, 7.75, 2.41], [11.49, 6.59, 0.22], [9.54, 1.39, 6.59], [7.89, 6.33, 5.21], [1.19, 8.15, 5.72], [4.41, 6.03, 1.99], [2.84, 9.07, 3.01], [9.05, 4.22, 8.87], [6.08, 11.23, 9.92], [10.85, 1.16, 9.27], [8.56, 10.73, 10.86], [0.96, 3.92, 7.81], [9.17, 10.18, 7.86], [9.32, 7.69, 8.96], [10.49, 4.93, 6.36], [5.17, 4.48, 5.32], [7.0, 8.27, 7.18], [8.35, 5.01, 2.65], [11.78, 6.79, 9.12], [5.69, 3.52, 2.37], [8.84, 8.0, 11.7], [2.8, 11.25, 0.29], [11.46, 9.74, 10.15], [7.29, 11.68, 6.32], [11.01, 12.06, 0.12], [4.85, 8.25, 8.99], [7.42, 10.48, 3.88], [2.42, 2.86, 4.54], [2.32, 6.15, 9.35]]}}, "density": {"method": "The volume that VASP's r²SCAN+rVV10 gave after the learned potential's quench.", "known_error": "It was 4% from the measured density (root mean square) in 45 oxide glasses and dense films.", "g_per_cm3": 7.4}, "thermal_conductivity": {"method": "Calculated by the harmonic theory of Allen and Feldman, in r²SCAN+rVV10 without spin, by our plane-wave PAW DFT code. That relaxed the cell's atoms again at its volume, to 0.003 eV/Å, and found its force constants by perturbation theory, at 500 eV and Γ. They were interpolated to 4×4×4 wavevectors, with the long-ranged forces of the Born charges. A mode's diffusivity sums its couplings to the others by the heat flux, and we gave that sum's delta function a Gaussian's standard deviation of 0.71 meV, which is four spacings of the lower half of the modes. The modes have Bose–Einstein statistics, and the structure is frozen at every temperature. Anharmonicity, the long free paths of sound waves, any electrons' heat and a film's interfaces are left out.", "known_error": "It usually reads low, and it failed its check on films. For about 55 bulk oxide glasses at room temperature, it gave a median 0.8 of the measured value, and 0.65 to 1.1 for eight in ten. About a quarter of those were measured as diffusivities, which we multiplied by our own heat capacities. For 19 oxide and nitride films the median was 0.8 too, but that range was 0.5 to 1.6, and it predicted the changes between one laboratory's films no better than assuming none. In–Zn and In–Ga–Zn oxides read 0.45 to 0.75, and no oxide of Hf or Zr could be checked. Other temperatures are nearly unchecked, and the cold values can be much lower still, as Si₃N₄'s was at 100 K.", "at_300_k_w_per_m_k": 0.589, "along_x_y_and_z_at_300_k_w_per_m_k": [0.602, 0.582, 0.582], "by_temperature_w_per_m_k": {"100 K": 0.345, "150 K": 0.446, "200 K": 0.514, "250 K": 0.559, "300 K": 0.589, "400 K": 0.623, "500 K": 0.642, "600 K": 0.652}}, "dielectric_response": {"method": "Perturbation theory in r²SCAN+rVV10 by our DFT code, on a shifted 2×2×2 mesh, with the ions' part from the harmonic modes at Γ. One soft mode can dominate that part in a cell.", "known_error": "These weren't themselves checked against measurements. In 356 oxide cells both constants were a median 2% above those of a method in VASP, whose static constant erred by about 25% against measured oxides. That one was 1.6 to 1.8 times too high for five of nine films with much La or Zr, and only 0.4 to 0.6 of the four highest measured constants, those of Nb₂O₅, SrTa₂O₆, LaLuO₃ and a bismuth borate.", "electronic_dielectric_constant": 4.83, "static_dielectric_constant": 23.6, "mean_born_charges_e": {"Bi": 3.62, "La": 4.22, "O": -2.61}}, "run_times": ["r²SCAN+rVV10 relaxation, perturbation theory with a field and Allen–Feldman sums in our DFT code (100 atoms): 854 s on 16 vCPUs (AMD EPYC)."]}